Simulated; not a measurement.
{"formula": "Rb3MoN3", "space_group": "Cmcm", "property": "refractive index and optical absorption", "method": {"name": "r²SCAN by independent particles, moved to HSE06's gap, without excitons, local fields, phonons or spin–orbit coupling", "program": "dft", "known_error": "In our tests on 54 crystals with direct gaps over 1.2 eV, it missed the refractive index measured below the gap by 3% on average, while Abbe numbers were about a quarter too high, and absorption near the edge was often only half the measured."}, "notes": ["The onsets share the error of HSE06's gap. In our tests on 150 semiconductors to which it gave 1 to 4 eV, HSE06 missed the measured gap by 0.3 eV on average, and was up to about 1 eV too narrow in ionic ones.", "The remaining notes are on the crystal's structure and ground state.", "The gap in r²SCAN is typically 20 to 30% too narrow, by our tests."], "values": {"refractive_index_at_long_wavelengths": 2.23, "electronic_permittivity": 4.96, "refractive_index_at_589_nm": 2.57, "refractive_index_at_589_nm_by_polarisation": {"along a": 2.41, "along b": 2.33, "along c": 2.93}, "birefringence_at_long_wavelengths": 0.121, "birefringence_at_589_nm": 0.607, "abbe_number": null, "onset_of_direct_absorption_at_1_per_μm_eV": 2.22, "onset_above_band_gap_eV": 0.05, "onset_of_direct_absorption_at_10_per_μm_eV": 2.31, "direct_absorption_at_589_nm_per_μm": 0, "efficiency_of_an_ideal_solar_cell_0.5_μm_thick_by_direct_absorption_percent": 17.6}, "structure": {"cell": {"a": 12.588, "b": 7.37, "c": 6.566}, "sites": [["Rb", "4c", 0, 0.3629, 0.25], ["Rb", "8e", 0.2361, 0, 0], ["Mo", "4c", 0, 0.8557, 0.25], ["N", "4a", 0, 0, 0], ["N", "8g", 0.1175, 0.7145, 0.25]], "relaxed_in": "r²SCAN", "starting_structure": "a guess, made by putting other elements into another crystal's structure, and relaxing or resizing it with learned potentials"}, "ground_state": {"method": "r²SCAN", "program": "dft", "energy_above_hull_meV_per_atom": 0, "magnetic_order": "none"}, "notes_on_the_results": {"notes": ["Every transition is moved up by 0.52 eV, which makes the least direct gap 2.22 eV, as in HSE06. The band gap in HSE06 is 2.17 eV, and without phonons nothing is absorbed between the two.", "The transition across r²SCAN's least direct gap, at Γ, is allowed: its Kane energy 2|p|²/m is 1.20 eV, as a mean over polarisations (0.00 along a, 0.00 along b and 3.6 along c). That is summed over the 2 transitions within about 0.03 eV of the lowest.", "Some polarisation reaches 1 per μm at 2.22 eV, and at 2.89 eV all of them do, a spread of 0.67 eV. By axis, it is first reached at 2.41 eV along a, 2.89 eV along b and 2.22 eV along c.", "Up to 9 eV, the mean ε₂, smoothed by 0.1 eV, has peaks of 2.9 at 2.5 eV, 6.1 at 3.8 eV, 4.1 at 6.8 eV and 4.0 at 7.6 eV.", "The mean index rises by 0.0533 from 656 to 486 nm, for an Abbe number of 29.6, which doesn't count, since the crystal absorbs at or near those wavelengths.", "Sunlight (AM1.5G) offers 11.2 mA/cm² above the band gap of 2.17 eV, of which a film 500 nm thick on a mirror, with no reflection at its front, absorbs 10.2. With only the radiative loss of a perfect absorber with that gap, a film's efficiency would be 17.6%."]}, "run_times": {"this_property": ["HSE06 single point with band energies (14 atoms, 36 k-points, bands at 5 k-points): 28 s on 16 vCPUs (Intel Xeon).", "r²SCAN single point with independent-particle optics (14 atoms, 72 k-points, 36-point k-mesh for the optics, 124 bands, k·p interpolation between the k-points): 35 s on 4 vCPUs (Intel Xeon).", "r²SCAN single point with independent-particle optics (14 atoms, 72 k-points, 1 k-point for the optics, 34 empty bands): 13 s on 4 vCPUs (Intel Xeon).", "Together these used 11 vCPU-minutes."]}}